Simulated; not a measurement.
{"formula": "MnPd4In", "space_group": "C2/m", "property": "relaxed structure and formation energy", "method": {"name": "r²SCAN", "program": "dft", "known_error": "On magnetic metals in our tests, it missed measured formation enthalpies by 0.08 eV per atom and volumes by 2% on average. Its competing phases and elements may have used any of our builds. Put on one zero, their energies agreed within 0.13 meV per atom in nine of ten, but about one magnetic run in fifty ended in another state."}, "notes": ["A learned potential took the relaxation's first steps, and DFT finished it. No distortion of lower symmetry was looked for, except any that an order of spins or orbitals brings, so the crystal may be unstable against one.", "The hull is built from a list of measured and predicted phases of these elements, in the same method. Most of those were relaxed by a learned potential and then loosely by DFT, which in a few left the potential's cell as it was.", "In our tests the cohesive energies of 22 transition metals missed by 0.4 eV per atom on average, and a compound carries its elements' errors in proportion.", "The states at the Fermi level are averaged over about 0.1 eV.", "A label such as Pd1 counts that element's sites, in the structure's order.", "The formation energy is relative to antiferromagnetic δ-Mn (lower in r²SCAN than its usual form), fcc Pd (ferromagnetic in r²SCAN, unlike the real metal; the moments lower that metal by about 10 meV per Pd atom) and tetragonal In.", "Our list of phases has no other structure of this formula, so none was compared.", "r²SCAN can give a metal moments that are too large, or that the real one lacks, and can choose the wrong order."], "structure": {"cell": {"a": 9.085, "b": 3.754, "c": 5.826, "beta": 108.78}, "sites": [["Mn", "2a", 0, 0, 0], ["Pd", "4i", 0.3349, 0, 0.1626], ["Pd", "4i", 0.339, 0, 0.6748], ["In", "2c", 0, 0, 0.5]], "relaxed_in": "r²SCAN", "before_relaxation": {"source": "a calculated one from the Alexandria database", "space_group": "C2/m", "cell": {"a": 9.157, "b": 3.8, "c": 5.842, "beta": 108.98}, "sites": [["Mn", "2a", 0, 0, 0], ["Pd", "4i", 0.3348, 0, 0.1629], ["Pd", "4i", 0.3391, 0, 0.6774], ["In", "2c", 0, 0, 0.5]]}}, "values": {"formation_energy_eV_per_atom": -0.466, "energy_above_hull_meV_per_atom": 52, "cohesive_energy_eV_per_atom": 4.14, "band_gap_eV": 0.0, "states_at_fermi_level_per_eV_per_atom": 0.35, "unenhanced_sommerfeld_coefficient_mJ_per_K2_per_mol_of_atoms": 0.82, "density_g_per_cm3": 10.51, "volume_Å3_per_atom": 15.68, "magnetic_order": "antiferromagnetic", "kind_of_order_is_decided_in_this_method": true, "net_moment_μB_per_formula_unit": 0.0, "dimensions_of_bonding": 3, "is_polar": false, "nearest_neighbours_Å": {"Mn–Pd": 2.73, "Pd–In": 2.77}, "neighbours": {"Mn": "10 Pd (4 at 2.73, 4 at 2.75 and 2 at 2.88 Å) and 2 In at 2.91 Å [cuboctahedron]", "Pd1": "3 Mn (2 at 2.75 and 1 at 2.88 Å), 7 Pd at 2.76 to 2.97 Å and 2 In at 2.78 Å [cuboctahedron]", "Pd2": "2 Mn at 2.73 Å, 3 In (2 at 2.77 and 1 at 2.92 Å) and 7 Pd at 2.81 to 2.97 Å [cuboctahedron]", "In": "10 Pd (4 at 2.77, 4 at 2.78 and 2 at 2.92 Å) and 2 Mn at 2.91 Å [cuboctahedron]"}, "shortest_distances_of_other_pairs_Å": {"Mn–Mn": 3.75, "In–In": 3.75}, "lowest_mixture_of_other_formulas": [{"formula": "Pd3In", "space_group": "I4/mmm", "share_of_atoms": 0.476, "formation_energy_eV_per_atom": -0.503, "structure_is_from": "the Materials Project"}, {"formula": "Mn7Pd9", "space_group": "I4/mmm", "share_of_atoms": 0.381, "formation_energy_eV_per_atom": -0.521, "structure_is_from": "the Materials Project"}, {"formula": "Pd2In", "space_group": "Pnma", "share_of_atoms": 0.143, "formation_energy_eV_per_atom": -0.566, "structure_is_from": "the Materials Project"}], "energy_above_that_mixture_meV_per_atom": 52}, "run_times": {"relaxation_and_ground_state": ["The learned potential PET-OMat, first guess at the structure, which DFT may not use (6 atoms): 8 s on 4 vCPUs (Intel Xeon).", "r²SCAN single point, 2 runs (6 atoms, spin-polarised): 8 s (100 k-points) and 22 s (525 k-points, light settings) on 4 vCPUs (AMD EPYC).", "r²SCAN single point, 10 runs (spin-polarised): from 9 s (6 atoms, 800 k-points, light settings) to 63 s (24 atoms, 200 k-points, light settings) on 16 vCPUs, summing to 3.4 min.", "r²SCAN relaxation, 4 runs (spin-polarised): from 17 s (12 atoms, 210 k-points, 6 steps) to 44 s (12 atoms, 432 k-points, 4 steps) on 16 vCPUs (AMD EPYC), summing to 1.8 min.", "r²SCAN single point with band energies (12 atoms, 432 k-points, bands at 324 k-points, spin-polarised): 36 s on 16 vCPUs (AMD EPYC).", "Together these used 96 vCPU-minutes."]}}